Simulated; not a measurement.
{"formula": "Pb2BiI", "space_group": "R-3m", "property": "band gap", "method": {"name": "HSE06, without phonons or spin–orbit coupling, but for the values that name the coupling", "program": "dft", "known_error": "In our tests HSE06 closed several narrow gaps, of up to 0.3 eV, and an optical one of 0.75 eV. A zero can also be false where the real crystal has a lower symmetry."}, "notes": ["The calculation keeps the crystal's symmetry, so it could miss a gap that needs orbitals or charges to order, or atoms to pair."], "caution": "The crystal's structure or ground state is in some doubt; see the notes after the results.", "values": {"band_gap_eV": 0.0, "band_gap_with_spin_orbit_eV": 0.0}, "structure": {"cell": {"a": 4.68, "c": 23.208}, "sites": [["Pb", "6c", 0, 0, 0.2609], ["Bi", "3a", 0, 0, 0], ["I", "3b", 0, 0, 0.5]], "relaxed_in": "r²SCAN+rVV10", "starting_structure": "a calculated one from the Alexandria database"}, "ground_state": {"method": "r²SCAN+rVV10", "program": "dft", "energy_above_hull_meV_per_atom": 15, "band_gap_eV": 0.0, "band_gap_with_spin_orbit_eV": 0.0, "magnetic_order": "none"}, "notes_on_the_results": {"notes": ["The bands touch, cross or nearly do, so any gap is under 0.05 eV.", "The band edges aren't followed once the gap has closed, so how far the bands overlap or have crossed is unknown.", "When HSE06 is made self-consistent with spin–orbit coupling, any gap is still under 0.05 eV.", "The remaining notes are on the crystal's structure and ground state.", "The ground state's bands, in r²SCAN+rVV10, touch or overlap only slightly, and that functional can close a real gap.", "Spin–orbit coupling takes the ground state's density of states at the Fermi level from 0.02 to 0.12 per eV per atom."]}, "run_times": {"this_property": ["HSE06 single point with band energies (4 atoms, 108 k-points, bands at 4 k-points): 8 s on 16 vCPUs (AMD EPYC).", "HSE06+SOC single point with band energies (4 atoms, 108 k-points, bands at 2 k-points): 2.6 min on 16 vCPUs (Intel Xeon).", "Together these used 45 vCPU-minutes."]}}